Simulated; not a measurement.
{"material": "amorphous Si₇₉B₂₁ oxynitride with 24% N", "family": "silicate glasses and oxynitrides", "design": {"base": "Si", "second": "B", "second_percent": 21, "third": null, "third_percent": 0, "fourth": null, "fourth_percent": 0, "nitrogen": 24}, "nominal_atomic_percent": {"B": 7.8, "N": 15.08, "O": 47.77, "Si": 29.35}, "method": "One cell of this glass, which learned potentials quenched from the melt and DFT then relaxed. One cell's values scatter about the glass's. Springs kept the hot anions from pairing. So fast a quench leaves more disorder than a real glass has, and the composition may really crystallise or unmix. VASP then calculated the cells in r²SCAN+rVV10 at one k-point, without spin. A cell counts as relaxed if no force is over 0.15 eV/Å. A learned potential proposes how the ions follow a strain or a field, and directions in which it slides are pinned. That can leave one cell's modulus a fifth too high. The moduli are Voigt's averages, an upper bound. Neighbours are counted within 1.32 times the cation's usual distance to its three nearest anions, and their means are over the cations. The mean bond length averages each kind of bond's median. The formation energy is from the elements' crystals and molecules, whose runs had their own cutoff and k-meshes, with no correction. The electrons' responses are plain r²SCAN's. The spectrum is of independent electrons on a finer mesh, with the empty bands raised by HSE06's shift. Tauc's line is fitted where α is 30,000 to 200,000 per cm, and no gap is given where it ends well below the cells' lowest transitions. The index is at 633 nm, from ε∞ in a finite field, with that spectrum's dispersion.", "check_against_measurements": {"summary": "Against measurements on dense films and bulk glasses of oxides and oxynitrides, this method's mean error, and its root-mean-square error in a change, were: density 1% low and 5% (45 cases); Young's modulus 18% low and 21% (29 cases); index 1% high and 3% (34 cases); dielectric constant κ 3% low and 37% (76 cases); Tauc gap 13% low and 23% (31 cases, and 1 with no value). Over amorphous materials of all sorts, they were 1% high and 2% for 50 bond lengths, and 1% high and 13% for 53 coordination numbers. No formation energy or thermal conductivity was compared.", "properties": {"density": {"bar": "met", "least_change_taken_as_resolved": "12%"}, "Young's modulus": {"bar": "missed, with an error in a change of 21% (23% among films), against a bar of 11% and 64% for predicting no change", "least_change_taken_as_resolved": "26%"}, "refractive index": {"bar": "missed, with an error in a change of 4.1% among films, against a bar of 3.5% and 19% for predicting no change", "least_change_taken_as_resolved": "7%"}, "dielectric constant κ": {"bar": "missed, with an error in a change of 37% (45% among films), against a bar of 15% and 90% for predicting no change", "least_change_taken_as_resolved": "57%"}, "Tauc gap": {"bar": "missed, with an error in a change of 23%, against a bar of 9% and 39% for predicting no change", "least_change_taken_as_resolved": "26%"}, "mean bond length": {"bar": "missed, with an error in a change of 2.7% among films, against a bar of 2% and 22% for predicting no change", "least_change_taken_as_resolved": "4%"}, "mean coordination number": {"bar": "missed, with an error in a change of 13% (15% among films), against a bar of 10% and 69% for predicting no change", "least_change_taken_as_resolved": "17%"}}}, "caution": "Some of these results are doubtful; see the notes after them.", "atoms_in_the_cell": {"B": 8, "N": 16, "O": 48, "Si": 30}, "density_g_per_cm3": 2.217, "youngs_modulus_gpa": 80.695, "mean_coordination": 3.737, "mean_bond_length_angstrom": 1.617, "formation_energy_ev_per_atom": -2.339, "static_dielectric_constant": 4.237, "refractive_index": 1.56, "tauc_gap_ev": 5.839, "bulk_modulus_gpa": 49.623, "shear_modulus_gpa": 32.83, "electronic_dielectric_constant": 2.394, "hse06_gap_between_levels_at_gamma_ev": 4.157, "failures": [], "structure_from_the_learned_potential": {"cubic_cell_side_angstrom": 11.305, "positions_angstrom": {"B": [[8.254, 1.894, 8.376], [4.107, 7.941, 0.453], [3.227, 1.48, 2.108], [5.621, 6.144, 9.547], [9.899, 0.778, 7.403], [4.362, 1.186, 6.924], [2.327, 7.703, 6.457], [9.376, 3.234, 7.627]], "N": [[8.63, 3.174, 8.934], [5.67, 7.507, 8.963], [0.084, 6.147, 8.232], [9.038, 1.898, 7.117], [5.155, 8.844, 0.186], [7.471, 8.887, 10.85], [9.49, 7.555, 0.843], [5.777, 4.767, 1.455], [3.089, 7.685, 7.483], [0.002, 7.692, 3.101], [4.459, 5.487, 8.952], [8.734, 4.522, 0.17], [9.672, 1.659, 11.141], [10.796, 5.288, 1.906], [2.57, 3.434, 8.342], [10.396, 6.518, 5.539]], "O": [[6.718, 7.274, 1.751], [7.809, 10.524, 4.434], [8.759, 7.234, 3.52], [1.6, 7.712, 5.388], [11.212, 0.48, 1.768], [5.171, 6.4, 6.431], [1.186, 4.987, 5.974], [10.155, 11.153, 6.472], [6.39, 8.395, 5.18], [2.992, 3.742, 4.461], [3.198, 0.805, 7.589], [0.373, 3.665, 3.883], [5.419, 6.311, 3.799], [4.138, 7.007, 1.488], [4.306, 1.689, 5.645], [1.342, 7.012, 0.973], [0.706, 0.335, 10.625], [6.347, 3.026, 11.218], [9.424, 9.59, 2.551], [1.379, 9.658, 0.877], [1.8, 5.76, 3.379], [10.986, 3.697, 9.874], [1.745, 2.058, 5.934], [2.528, 0.766, 1.185], [6.715, 10.507, 6.779], [9.187, 4.622, 3.994], [8.548, 0.627, 2.224], [6.592, 5.665, 10.355], [10.108, 4.17, 6.985], [5.734, 10.265, 9.158], [9.827, 10.184, 10.775], [7.551, 6.034, 5.447], [10.872, 9.246, 5.059], [3.815, 3.695, 10.9], [11.09, 8.821, 7.584], [6.851, 9.907, 2.102], [9.873, 2.746, 2.299], [7.598, 0.812, 8.883], [8.683, 8.946, 6.422], [3.082, 8.038, 10.866], [5.498, 1.213, 7.621], [1.928, 5.23, 10.074], [4.271, 2.315, 1.766], [0.711, 8.313, 9.956], [10.4, 0.566, 8.675], [10.827, 6.041, 10.655], [2.864, 1.33, 3.44], [9.507, 7.936, 9.395]], "Si": [[0.073, 7.755, 4.777], [9.126, 8.677, 10.786], [4.929, 3.391, 0.727], [0.389, 5.154, 9.648], [10.36, 4.063, 3.022], [8.951, 6.088, 4.655], [3.245, 4.412, 9.536], [1.568, 8.282, 0.009], [9.83, 5.842, 0.582], [5.978, 8.866, 9.951], [6.406, 11.293, 8.139], [11.016, 7.753, 8.811], [4.483, 6.856, 7.848], [6.616, 8.728, 1.025], [10.182, 9.55, 6.469], [10.419, 0.326, 10.269], [1.156, 11.267, 0.836], [1.596, 4.562, 4.46], [8.14, 10.516, 2.857], [9.83, 1.345, 1.539], [2.334, 2.172, 7.45], [7.382, 9.568, 5.67], [6.117, 6.784, 5.198], [6.987, 4.54, 0.164], [11.095, 5.453, 6.707], [0.754, 6.4, 2.308], [2.983, 2.162, 4.809], [9.48, 3.254, 10.43], [5.471, 6.303, 2.167], [9.738, 8.028, 2.478]]}}, "structure_relaxed_by_dft": {"cubic_cell_side_angstrom": 11.29, "positions_angstrom": {"B": [[8.236, 1.899, 8.369], [4.109, 7.916, 0.461], [3.206, 1.476, 2.109], [5.605, 6.123, 9.527], [9.883, 0.8, 7.366], [4.305, 1.148, 6.958], [2.337, 7.716, 6.457], [9.349, 3.247, 7.601]], "N": [[8.602, 3.191, 8.909], [5.648, 7.494, 8.959], [0.101, 6.145, 8.216], [9.013, 1.912, 7.099], [5.164, 8.809, 0.197], [7.474, 8.857, 10.83], [9.503, 7.557, 0.839], [5.768, 4.748, 1.461], [3.063, 7.732, 7.513], [0.033, 7.682, 3.092], [4.433, 5.482, 8.931], [8.718, 4.522, 0.17], [9.655, 1.665, 11.109], [10.797, 5.274, 1.898], [2.576, 3.401, 8.329], [10.392, 6.52, 5.528]], "O": [[6.73, 7.227, 1.733], [7.812, 10.536, 4.432], [8.768, 7.248, 3.516], [1.618, 7.705, 5.379], [11.188, 0.487, 1.736], [5.138, 6.432, 6.425], [1.207, 4.991, 5.975], [10.172, 11.155, 6.449], [6.382, 8.408, 5.178], [2.992, 3.708, 4.486], [3.133, 0.758, 7.617], [0.37, 3.66, 3.893], [5.422, 6.313, 3.804], [4.138, 6.991, 1.505], [4.258, 1.611, 5.661], [1.344, 6.999, 0.959], [0.715, 0.342, 10.585], [6.342, 3.002, 11.216], [9.446, 9.599, 2.553], [1.383, 9.645, 0.861], [1.816, 5.729, 3.365], [10.97, 3.689, 9.839], [1.71, 2.026, 5.939], [2.523, 0.759, 1.176], [6.688, 10.522, 6.771], [9.166, 4.633, 3.98], [8.519, 0.63, 2.196], [6.569, 5.636, 10.342], [10.106, 4.171, 6.964], [5.724, 10.243, 9.156], [9.819, 10.179, 10.742], [7.548, 6.057, 5.458], [10.867, 9.245, 5.035], [3.819, 3.691, 10.895], [11.093, 8.814, 7.557], [6.87, 9.85, 2.118], [9.856, 2.747, 2.292], [7.59, 0.809, 8.87], [8.675, 8.964, 6.422], [3.093, 8.018, 10.844], [5.432, 1.208, 7.675], [1.926, 5.201, 10.07], [4.256, 2.307, 1.776], [0.716, 8.306, 9.935], [10.389, 0.588, 8.643], [10.81, 6.029, 10.632], [2.831, 1.319, 3.437], [9.502, 7.93, 9.365]], "Si": [[0.093, 7.752, 4.766], [9.129, 8.666, 10.761], [4.925, 3.371, 0.738], [0.394, 5.146, 9.626], [10.348, 4.06, 3.021], [8.944, 6.097, 4.652], [3.243, 4.387, 9.521], [1.58, 8.269, 11.286], [9.823, 5.837, 0.582], [5.974, 8.847, 9.944], [6.38, 11.29, 8.145], [11.014, 7.746, 8.785], [4.444, 6.87, 7.85], [6.629, 8.691, 1.024], [10.183, 9.554, 6.447], [10.41, 0.338, 10.234], [1.154, 11.255, 0.815], [1.605, 4.544, 4.463], [8.147, 10.506, 2.855], [9.804, 1.354, 1.521], [2.265, 2.121, 7.474], [7.37, 9.586, 5.668], [6.109, 6.795, 5.203], [6.974, 4.524, 0.17], [11.089, 5.45, 6.692], [0.773, 6.384, 2.299], [2.957, 2.124, 4.822], [9.459, 3.26, 10.398], [5.47, 6.28, 2.174], [9.756, 8.034, 2.472]]}}, "notes_on_the_results": {"known_limit": "Over the 6 cells of amorphous Si₇₉B₂₁ oxynitride with 24% N, 7 of the 47 B atoms have only two neighbours. The learned potential's fast quench often leaves such atoms, so boron's coordination here, and the properties that depend on it, needn't be a real glass's."}, "run_times": ["melt and quench on the learned potential PET-MAD-S 1.6 (with VASP's single points, to correct its pressure), 6 runs (97 to 105 atoms): 6,856 to 9,056 s each on 4 vCPUs (AMD EPYC).", "r²SCAN+rVV10 relaxation in VASP, 6 runs (97 to 105 atoms): 267 to 543 s each on 16 vCPUs (AMD EPYC, Intel Xeon).", "r²SCAN response to a field in VASP, 4 runs (97 to 105 atoms): 976 to 1,589 s each on 16 vCPUs (AMD EPYC, Intel Xeon).", "r²SCAN response to a field in VASP (again, by damped steps, as the Born charges had missed their sum rule), 2 runs (102 to 105 atoms): 1,677 to 2,331 s each on 16 vCPUs (AMD EPYC).", "r²SCAN+rVV10 force constants in VASP, 4 runs (97 to 105 atoms): 441 to 507 s each on 16 vCPUs (AMD EPYC, Intel Xeon).", "r²SCAN+rVV10 elastic constants in VASP, 6 runs (97 to 105 atoms): 582 to 1,439 s each on 16 vCPUs (AMD EPYC, Intel Xeon).", "HSE06 levels in VASP, 4 runs (97 to 105 atoms): 99 to 274 s each on 16 vCPUs (AMD EPYC, Intel Xeon).", "r²SCAN optical spectrum in VASP, 4 runs (97 to 105 atoms): 324 to 706 s each on 16 vCPUs (AMD EPYC, Intel Xeon)."]}